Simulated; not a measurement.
{"formula": "Ba4Ru3O10", "space_group": "Cmce", "property": "refractive index and optical absorption", "method": {"name": "r²SCAN by independent particles, moved to HSE06's gap, without excitons, local fields, phonons or spin–orbit coupling", "program": "dft", "known_error": "We have no test on magnets, and in our tests on 54 other crystals with direct gaps over 1.2 eV, it missed the refractive index measured below the gap by 3% on average."}, "notes": ["The onsets share the error of HSE06's gap. In our one test on a magnet of a 4d or 5d metal HSE06's gap was about 2 eV wider than the measured one, and in 44 magnetic insulators of 3d metals it missed by 0.7 eV on average.", "Coordinates of k are in the reciprocal axes of the conventional cell.", "The remaining notes are on the crystal's structure and ground state.", "r²SCAN can choose the wrong magnetic order, or give one to a crystal that really has none."], "caution": "Some of these results are doubtful; see the notes after them.", "structure": {"cell": {"a": 5.779, "b": 13.271, "c": 13.104}, "sites": [["Ba", "8f", 0, 0.0352, 0.3619], ["Ba", "8f", 0, 0.2385, 0.111], ["Ru", "4a", 0, 0, 0], ["Ru", "8f", 0, 0.1241, 0.8509], ["O", "8e", 0.25, 0.3776, 0.25], ["O", "8f", 0, 0.0338, 0.1533], ["O", "8f", 0, 0.2319, 0.3537], ["O", "16g", 0.2295, 0.1114, 0.9638]], "relaxed_in": "r²SCAN", "starting_structure": "a calculated one from the Materials Project"}, "values": {"refractive_index_at_long_wavelengths": 2.82, "electronic_permittivity": 7.98, "refractive_index_at_589_nm": 2.17, "refractive_index_at_589_nm_by_polarisation": {"along a": 1.94, "along b": 2.65, "along c": 2.15}, "birefringence_at_long_wavelengths": 0.581, "birefringence_at_589_nm": 0.707, "abbe_number": null, "onset_of_direct_absorption_at_1_per_μm_eV": 1.59, "onset_above_band_gap_eV": 0.0, "onset_of_direct_absorption_at_10_per_μm_eV": 1.63, "direct_absorption_at_589_nm_per_μm": 45, "efficiency_of_an_ideal_solar_cell_0.5_μm_thick_by_direct_absorption_percent": 30.5}, "ground_state": {"method": "r²SCAN", "program": "dft", "energy_above_hull_meV_per_atom": 0, "magnetic_order": "antiferromagnetic"}, "notes_on_the_results": {"notes": ["Every transition is moved up by 1.12 eV, which makes the least direct gap 1.59 eV, as in HSE06. That is also its band gap.", "The transition across r²SCAN's least direct gap, at a point near k = (0.41, 0, 0), is forbidden or nearly so: its Kane energy 2|p|²/m is under 0.01 eV. No transition at that point up to 3.0 eV higher has a mean Kane energy of 1 eV. But absorption is strong just above that gap, so the transition across the least direct gap doesn't describe the edge.", "The polarisations' onsets lie close together: their spread, from where one reaches 1 per μm to where all do, is 0.01 eV.", "Up to 9 eV, the mean ε₂, smoothed, has peaks of 12 at 1.8 eV, 12 at 2.7 eV, 4.0 at 4.8 eV and 7.6 at 7.7 eV.", "Light of 589 nm lies above the direct gap, so the index there is the real part of a complex one, which we haven't tested and which can change fast with the wavelength. The mean index rises by 1.5589 from 656 to 486 nm, for an Abbe number of 0.7, which doesn't count, since the crystal absorbs at or near those wavelengths.", "Sunlight (AM1.5G) offers 25.8 mA/cm² above the band gap of 1.59 eV, of which a film 500 nm thick on a mirror, with no reflection at its front, absorbs 25.6. With only the radiative loss of a perfect absorber with that gap, a film's efficiency would be 30.5%. That is as uncertain as the absorption near the edge.", "The shift exceeds the gap that it corrects, so the strength of the absorption near the edge is uncertain. Where that absorption is strong, the index is uncertain too, even at long wavelengths. In a magnet one shift for all transitions is crude, and those within an ion's own shell, which colour many such crystals, are missing.", "HSE06 can hold up moments and open a false gap in a compound of a 4d or 5d metal that is really a metal, as many ruthenates and molybdates are.", "The remaining notes are on the crystal's structure and ground state.", "Without a U, the gap in r²SCAN of a compound with moments on an open d shell can be several times too narrow.", "The ground state leaves out spin–orbit coupling, which is strong on Ru, and can change or remove the moments, and with them the order and any gap."]}, "run_times": {"this_property": ["HSE06 single point with band energies (34 atoms, 24 k-points, bands at 4 k-points, spin-polarised): 11 min on 32 vCPUs (Intel Xeon).", "r²SCAN single point with independent-particle optics, 2 runs (34 atoms, 80 k-points, spin-polarised): 2.6 min (1 k-point for the optics, 110 empty bands) and 64 min (176 empty bands) on 16 vCPUs.", "Together these used 23 vCPU-hours."]}}